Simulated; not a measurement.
{"formula": "Ga5Al", "space_group": "P2_1/m", "property": "optical response and colour of a metal", "method": {"name": "r²SCAN", "program": "dft", "known_error": "In our tests on 21 metals, its reflectance near 633 nm missed the measured one by 4 percentage points in the median, but by 19 to 28 in copper, TiN and AuAl₂, and in an earlier test by 38 in VN."}, "notes": ["The spectrum is that of independent particles, without local fields or spin–orbit coupling. The free electrons' damping isn't calculated, but taken as 0.1 eV. The transitions between bands are smeared by 0.1 eV, and their lifetimes, which would smooth peaks and dips, are left out.", "A reflectance is a flat surface's at normal incidence, and the colour is that of its mirror reflection in daylight. They and ε are means over polarisations. The film is free-standing and has that mean ε, and the sunlight is AM1.5G. The sphere is far smaller than the wavelength, and a value for a range is a mean over photon energy.", "The lowest plasmon is taken as the first energy at which ε₁ rises through zero with an ε₂ under 2, or under 5 if that zero is sharp. The strongest peak of energy loss can lie far higher. Over 8 eV ε₁ often grazes zero, so the plasmon can be many eV wide, and another zero could have counted. Its energy hasn't been tested against measurement."], "caution": "The crystal's structure or ground state is in some doubt; see the notes after the results.", "structure": {"cell": {"a": 4.206, "b": 9.842, "c": 5.51, "beta": 109.13}, "sites": [["Ga", "2e", 0.2332, 0.25, 0.4332], ["Ga", "4f", 0.23, 0.5823, 0.4337], ["Ga", "4f", 0.2334, 0.5847, 0.934], ["Al", "2e", 0.2224, 0.25, 0.9306]], "relaxed_in": "r²SCAN", "starting_structure": "a calculated one from the Alexandria database"}, "values": {"unscreened_plasma_energy_of_free_electrons_eV": 9.2, "least_unscreened_plasma_energy_over_polarisations_eV": 8.38, "polarisation_of_plasmon_and_onset": "in the direction in which the crystal conducts best", "lowest_plasmon_eV": 13.94, "interband_onset_eV": null, "reflectance_percent": {"450 nm": 86, "550 nm": 85, "633 nm": 79, "650 nm": 78}, "permittivity_at_633_nm": {"ε1": -31, "ε2": 49}, "interband_ε2": {"0.5 eV": 86, "0.75 eV": 51, "1 eV": 62, "1.25 eV": 53, "1.5 eV": 44, "2 eV": 49, "3 eV": 12, "5 eV": 1.7}, "plasmonic_quality_−ε1/ε2_at_633_nm": 0.63, "colour_CIELAB": {"L*": 93, "a*": -2, "b*": -2, "C*": 2}, "sunlight_absorbed_by_an_opaque_piece_percent": 16, "daylight_through_a_10_nm_film_percent": 6, "width_of_hyperbolic_range_eV": 0.0, "absorption_of_a_small_sphere_in_water_um2_per_um3": {"400 to 700 nm": 3.8, "700 to 1350 nm": 1.8}, "mean_interband_ε2_from_800_to_2500_nm": 56}, "ground_state": {"method": "r²SCAN", "program": "dft", "energy_above_hull_meV_per_atom": 89, "magnetic_order": "none"}, "notes_on_the_results": {"notes": ["The free electrons' plasma energy is 9.20 eV (10.4 along b, 8.6 nearly perpendicular to the bc plane and 8.4 at 6° from c). The plasmon is given for light polarised in the direction in which the crystal conducts best. With the transitions between bands, the lowest plasmon lies at 13.94 eV, where that polarisation's ε₁ rises through zero and ε₂, with the free electrons' part, is 0.09.", "For light polarised in the direction in which the crystal conducts best, the ε₂ of the transitions between bands is already over 1 at 0.3 eV, the lowest energy that is looked at, so no onset is given. A clear window, in which it stays under 1 just above the plasmon, is looked for only where the plasmon lies under 5 eV.", "At 633 nm, by axis, ε is −49 + 33i along b, −29 + 52i at 8° from c and −14 + 63i nearly perpendicular to the bc plane. Depending on the polarisation, the reflectance runs from 74 to 86%, a contrast of 13 points by the unrounded values.", "The absorption of a small sphere of it in water has no strong, clear peak between 0.5 and 5 eV, but rises to 28 μm² per μm³ by 5 eV. The sphere's plasmon needs ε₁ near −3.5 and a small ε₂.", "The remaining notes are on the crystal's structure and ground state.", "The crystal's relaxation moved far from the starting structure."]}, "run_times": {"this_property": ["r²SCAN single point with independent-particle optics (12 atoms, 288 k-points, 144-point k-mesh for the optics, 135 bands, k·p interpolation between the k-points): 1.8 min on 16 vCPUs (AMD EPYC)."]}}